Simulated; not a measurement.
{"property": "binding energies and charge levels of a defect pair", "host": "4H-SiC", "formula": "SiC", "space_group": "P6_3mc", "defect": "Ge on a site of Si next to Ti on a site of Si", "symbol": "Ge_Si–Ti_Si", "method": "The defects' values and the gaps are calculated by DFT, and not measured. The main ones are the hybrid HSE06's, with r²SCAN's beside them where those were obtained. The program is the DFT code, a plane-wave PAW code, at 420 eV, with one mean-value k-point in each supercell. In every functional the cell is held at r²SCAN's lattice, and the host's sites and the distances between them are r²SCAN's. At each charge r²SCAN relaxed many starts in the small cell (sites, bonds made or broken, spins and random moves), and the best of those in the main cell. HSE06 then relaxed the best few at the charges that might be stable, with further starts where a carrier might settle on one atom. In the main cell the lowest states' energies add r²SCAN's change from that k-point to a 2×2×2 mesh. Charged cells have Kumagai and Oba's correction (Phys. Rev. B 89, 195205), by our own code, with the static permittivity. Band edges are the perfect crystal's in the same functional, a hybrid's from a coarse mesh plus r²SCAN's change to a fine one, and they aren't shifted to the measured gap. As a check of the size, r²SCAN's lowest structures were relaxed again in the large cell. There is no spin–orbit coupling, dispersion term or vibrational energy. Each run's spin is collinear and fixed. Open shells with no net spin were tried only on dangling bonds in a covalent crystal, or where some moments had turned over by themselves. Holes on separate anions were mostly tried only with parallel spins, so their net spin is undecided.", "known_error": "Against 60 measured levels of pairs, most of them in Si and none a deep one in an oxide, this method's HSE06 missed by 0.09 eV on average and by at most 0.42, so close levels or spins may be in the wrong order, and 14 of the 60 came out metastable or at or beyond a band's edge. Against 18 measured binding energies HSE06 missed by 0.21 eV on average and by at most 0.74, nearly always binding too strongly. Other functionals' values weren't checked against measurements. Levels in wide-gap oxides and nitrides are probably less sure, since they move with the share of exact exchange. The large cell moved about 95% of r²SCAN's levels and bindings by 0.09 eV or less, though it tends to move a layered host's further. Searching 61 defects again, with three times the random moves, found a lower state in HSE06 for 5 of them, by 0.2 to 0.5 eV, and at 7 of 183 stable charges.", "definitions": "The two parts are nearest neighbours of their kinds of site, and an interstitial lies beside its partner or on an atom beside it. A binding energy is the separate parts' energy less the pair's, so it's positive where they attract. At a fixed charge the parts share it in the cheapest way that their counted states allow, which may leave a hole (h⁺) or an electron (e⁻) to the crystal. At a given Fermi level each has its own stable charge, and electrons come and go at that level. A neutral defect is the lowest of its neutral state and its charged ones with their carriers given to the crystal, at the band's edge or self-trapped. Each charge has the lowest sites, shape and spin that were found for it, so a level may join states on unlike sites. Levels are thermodynamic. Stable charges, structures and unlabelled values are HSE06's. A level at or just beyond an edge is of a localised state, and may lie inside the real gap, above all where HSE06's is too narrow. Another functional's values are for the same charges, from its own valence band, and may lie outside its own gap. They're left out where no such state was obtained in it, or its lowest isn't counted. A state isn't counted if a carrier has over 30% of its weight spread on the far half of the atoms, so shallow, hydrogen-like levels are missing, and such a donor or acceptor shows as charged across the gap. Nor is one in which the host breaks down at an extreme charge, by joining its anions with more holes than the parts bring or by further atoms leaving their sites, though most that have a milder charge's shape do count, as do most pairs with v_O at +2. Such states weren't searched in full. A state's energy is its cell's less the perfect cell's, with its electrons exchanged at the valence band's top and no reservoir for its atoms. Its nearest atoms are in Å from its middle. An atom's moment is the spin in its share of the cell, which can be a neighbour's dangling bond's. A small v is a vacancy.", "notes_with_values_in_HSE06_unless_they_name_another_method": [], "band_gap_eV": {"HSE06": 3.14, "r2SCAN": 2.6}, "binding_energies": {"at_fixed_charge": [{"reaction": "Ge_Si(0) + Ti_Si(0) → Ge_Si–Ti_Si(0)", "binding_eV": {"HSE06": -0.02, "r2SCAN": -0.02, "r2SCAN_in_the_large_cell": -0.02}}, {"reaction": "Ge_Si(0) + Ti_Si(-1) → Ge_Si–Ti_Si(-1)", "binding_eV": {"HSE06": -0.04, "r2SCAN": -0.04, "r2SCAN_in_the_large_cell": -0.03}}], "by_fermi_level_in_HSE06": [{"fermi_level": "the valence band's top", "reaction": "Ge_Si(0) + Ti_Si(0) → Ge_Si–Ti_Si(0)", "binding_eV": {"HSE06": -0.02}}, {"fermi_level": "mid-gap", "reaction": "Ge_Si(0) + Ti_Si(0) → Ge_Si–Ti_Si(0)", "binding_eV": {"HSE06": -0.02}}, {"fermi_level": "the conduction band's bottom", "reaction": "Ge_Si(0) + Ti_Si(-1) → Ge_Si–Ti_Si(-1)", "binding_eV": {"HSE06": -0.04}}], "between_neutral_defects_in_HSE06": {"binding_eV": {"HSE06": -0.02}, "with_their_carriers_in_the_crystal": []}, "further_apart_in_r2SCAN": {"charge": 0, "about": "Some pairings beyond nearest neighbours, on the nearest pair's kinds of site, each relaxed once at its spin, with no search. A negative energy means that it's bound more strongly.", "pairings": [{"sites_apart_Å": 4.36, "energy_above_the_nearest_pair_eV": {"r2SCAN": -0.02}}]}}, "stable_charges_in_HSE06": [0, -1], "charge_transition_levels": [{"transition": "(0/-1)", "above_valence_band_eV": {"HSE06": 3.04, "r2SCAN": 2.77, "r2SCAN_in_the_large_cell": 2.73}, "below_conduction_band_in_HSE06_eV": 0.1}], "parts_alone": {"Ge_Si": {"stable_charges_in_HSE06": [0], "charge_transition_levels": []}, "Ti_Si": {"stable_charges_in_HSE06": [0, -1], "charge_transition_levels": [{"transition": "(0/-1)", "above_valence_band_eV": {"HSE06": 3.02, "r2SCAN": 2.75, "r2SCAN_in_the_large_cell": 2.72}, "below_conduction_band_in_HSE06_eV": 0.12}]}}, "states": [{"method": "HSE06, with r²SCAN's change to the finer mesh in its energy", "charge": 0, "stable_for_fermi_levels_eV": [0.0, 3.04], "net_spin_μB": 0, "structure": "One Ge lies on a 4-fold site of Si, with 4 C at 1.95 to 1.96 Å. One Ti lies on a 4-fold site of Si, with 4 C at 1.99 to 2.01 Å. Those two atoms are 3.15 Å apart.", "energy_eV": {"HSE06": -5519.908}, "of_which_Kumagai_Oba_correction_eV": 0, "nearest_atoms": ["Ge 0.78 0.45 1.30", "Ti -0.78 -0.45 -1.30", "C -0.83 -0.48 0.71", "C 2.37 -0.48 0.64", "C 0.77 2.29 0.64", "C 0.77 0.44 3.26", "C -2.42 -1.40 -1.89", "C 0.88 -1.39 -1.89", "C -0.77 1.46 -1.89"], "next_state_found": {"method": "HSE06, with r²SCAN's change to the finer mesh in its energy", "higher_by_eV": {"HSE06": 0.05}, "net_spin_μB": 0, "structure": "One Ge lies on a 4-fold site of Si, with 4 C at 1.94 to 1.95 Å. One Ti lies on a 4-fold site of Si, with 4 C at 1.98 to 2.02 Å. Those two atoms are 3.11 Å apart."}}, {"method": "HSE06, with r²SCAN's change to the finer mesh in its energy", "charge": -1, "stable_for_fermi_levels_eV": [3.04, 3.14], "net_spin_μB": 1, "structure": "One Ge lies on a 4-fold site of Si, with 4 C at 1.92 to 1.97 Å. One Ti lies on a 4-fold site of Si, with 4 C at 2.02 to 2.10 Å. Those two atoms are 3.20 Å apart. Its largest moments, in μB, are 0.81 on Ti.", "energy_eV": {"HSE06": -5516.872}, "of_which_Kumagai_Oba_correction_eV": 0.062, "nearest_atoms": ["Ge 0.76 0.46 1.34", "Ti -0.76 -0.46 -1.34", "C -0.83 -0.47 0.77", "C 0.77 2.31 0.68", "C 2.37 -0.45 0.69", "C 0.78 0.47 3.31", "C 0.95 -1.41 -1.86", "C -2.50 -1.40 -1.87", "C -0.78 1.53 -1.87"], "next_state_found": {"method": "HSE06, with r²SCAN's change to the finer mesh in its energy", "higher_by_eV": {"HSE06": 0.13}, "net_spin_μB": 1, "structure": "One Ti lies on a 4-fold site of Si, with 4 C at 2.04 to 2.05 Å. One Ge lies on a 4-fold site of Si, with 4 C at 1.92 to 1.97 Å. Those two atoms are 3.10 Å apart. Its largest moments, in μB, are 0.79 on Ti."}}, {"method": "HSE06, with r²SCAN's change to the finer mesh in its energy", "charge": -2, "stable_for_fermi_levels_eV": null, "net_spin_μB": 0, "structure": "One Ti lies on a 4-fold site of Si, with 4 C at 2.01 to 2.09 Å. One Ge lies on a 4-fold site of Si, with 4 C at 1.94 to 1.97 Å. Those two atoms are 3.12 Å apart.", "energy_eV": {"HSE06": -5512.818}, "of_which_Kumagai_Oba_correction_eV": 0.38}], "search": {"charges_tried": [-2, -1, 0, 1, 2], "r2SCAN_relaxations_in_the_small_cell": 284, "r2SCAN_relaxations_in_the_main_cell": 15, "HSE06_relaxations": 7}, "host_crystal": {"lattice": "relaxed in r²SCAN", "primitive_cell_Å": ["3.0775 0.0000 0.0000", "-1.5388 2.6652 0.0000", "0.0000 0.0000 10.0765"], "atoms_Å": ["Si 0.0000 0.0000 10.0762", "Si 0.0000 0.0000 5.0380", "Si 0.0000 1.7768 2.5194", "Si 1.5388 0.8884 7.5577", "C 0.0000 0.0000 1.8885", "C 0.0000 0.0000 6.9268", "C 0.0000 1.7768 4.4143", "C 1.5388 0.8884 9.4526"], "static_permittivity_in_r2SCAN_xx_yy_zz": [9.7, 9.7, 10.4], "supercells": {"small": {"atoms": 96, "nearest_image_Å": 10.7}, "main": {"atoms": 160, "nearest_image_Å": 12.3, "matrix": [[0, 4, 0], [2, -1, -1], [-5, -2, 0]], "k_point": [0.188, 0.145, 0.25]}, "large": {"atoms": 320, "nearest_image_Å": 15.9}}}, "run_times": ["search of many r²SCAN relaxations, four at a time, in the small cell, 7 runs (96 atoms): 536 to 1,486 s each on 16 vCPUs (AMD EPYC).", "r²SCAN relaxation, in the main cell, 19 runs: 28 to 265 s each on 8 vCPUs (AMD EPYC, Intel Xeon).", "HSE06 band edges, in the primitive cell (8 atoms): 8 s on 32 vCPUs (AMD EPYC).", "r²SCAN band edges, in the primitive cell, 2 runs (8 atoms): 6 to 10 s each on 32 vCPUs (AMD EPYC).", "HSE06 relaxation, in the main cell, 8 runs: 5 to 14 s each on one H100.", "r²SCAN single point, in the main cell on 2×2×2 k-points, 20 runs: 30 to 99 s each on 16 vCPUs (AMD EPYC).", "r²SCAN single point, in the main cell, 7 runs: 21 to 71 s each on 8 vCPUs (AMD EPYC).", "r²SCAN relaxation, in the large cell: 31 s on 32 vCPUs (AMD EPYC).", "r²SCAN relaxation, in the large cell, 2 runs: 4 to 8 s each on one H100."]}